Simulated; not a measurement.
{"formula": "V4SiSe8", "space_group": "F-43m", "property": "dielectric response", "method": {"name": "PBEsol+U (U = 2.4 eV on V) perturbation theory, at 0 K", "program": "dft", "known_error": "In our tests of PBEsol on magnetic insulators, nearly all with a U, the electronic permittivity was typically 17% above the measured one (17 crystals, whose mean errors ran from 5 to 40%), and the static one typically 15% off, mostly too high, and at worst by about 43% (19, many measured at room temperature)."}, "notes": ["HSE06, or a U, can also open a gap in a crystal that is really a metal, and an insulator's response then doesn't apply to it.", "The remaining notes are on the crystal's structure and ground state.", "r²SCAN can give a metal moments that are too large, or that the real one lacks, and can choose the wrong order."], "caution": "Some of these results are doubtful; see the notes after them.", "structure": {"cell": {"a": 10.255}, "sites": [["V", "16e", 0.3931, 0.3931, 0.3931], ["Si", "4a", 0, 0, 0], ["Se", "16e", 0.1318, 0.1318, 0.1318], ["Se", "16e", 0.6286, 0.6286, 0.6286]], "relaxed_in": "r²SCAN", "starting_structure": "a calculated one, made by putting other elements into a structure from the Materials Project or the Crystallography Open Database and relaxing it with the learned potential PET-OMat"}, "values": {"static_permittivity": null, "electronic_permittivity": null, "ionic_permittivity": null, "refractive_index": null, "principal_refractive_indices": null, "birefringence": null, "reflectance_below_the_gap": null, "electronic_polarisability_Å3_per_formula_unit": null, "static_permittivity_tensor": null, "electronic_permittivity_tensor": null, "born_charges_e": null, "infrared_active_frequencies_cm-1": null, "permittivity_that_each_adds": null, "other_optical_frequencies_cm-1": null, "highest_polar_longitudinal_frequency_cm-1": null}, "ground_state": {"method": "r²SCAN", "program": "dft", "energy_above_hull_meV_per_atom": 40, "magnetic_order": "antiferromagnetic"}, "notes_on_the_results": {"notes": ["No permittivity is given. In r²SCAN the gap is under 0.3 eV, so the crystal was relaxed again in PBEsol+U, with a U of 2.4 eV on V. These results are for that crystal, and the structure that is given is the one from which it began. The new cell is 2.4% smaller. In PBEsol+U the crystal has no gap, so it screens a steady field completely.", "The crystal has no gap in r²SCAN, and a separate run found one of 0.32 eV in HSE06.", "The remaining notes are on the crystal's structure and ground state.", "In its magnetic order, a distortion strains the crystal by up to 1.0% and shifts atoms by up to 0.04 Å, which is averaged out in the structure that is given.", "The ground state's bands, in r²SCAN, touch or overlap only slightly, and that functional can close a real gap."]}, "run_times": {"this_property": ["r²SCAN+U single point, 4 runs (26 atoms, 36 k-points, spin-polarised): 25 to 59 s each on 4 vCPUs (AMD EPYC), summing to 2.9 min.", "r²SCAN+U single point (26 atoms, 245 k-points, spin-polarised): 44 s on 16 vCPUs (AMD EPYC).", "r²SCAN+U search for the lowest filling of the orbitals (26 atoms, 4 k-points, spin-polarised, light settings): 3.1 min on 4 vCPUs (Intel Xeon).", "r²SCAN+U relaxation (26 atoms, 72 k-points, spin-polarised, 7 steps): 49 s on 16 vCPUs (AMD EPYC).", "PBEsol+U single point, 4 runs (26 atoms, 36 k-points, spin-polarised): 26 to 36 s each on 4 vCPUs (AMD EPYC), summing to 2.1 min.", "PBEsol+U single point (26 atoms, 245 k-points, spin-polarised): 39 s on 16 vCPUs (AMD EPYC).", "PBEsol+U search for the lowest filling of the orbitals (26 atoms, 4 k-points, spin-polarised, light settings): 2.3 min on 4 vCPUs (AMD EPYC).", "PBEsol+U relaxation (26 atoms, 72 k-points, spin-polarised, 7 steps): 45 s on 16 vCPUs (AMD EPYC).", "PBEsol+U single point with band energies (26 atoms, 245 k-points, bands at 66 k-points, spin-polarised): 3.1 min on 16 vCPUs (Intel Xeon).", "Together these used 2.3 vCPU-hours."]}}